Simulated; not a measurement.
{"formula": "ScMg5Pd6", "space_group": "P2/m", "property": "Bader charges", "method": {"name": "r²SCAN, with Bader's analysis of the density", "program": "our DFT code", "known_error": "In our tests on over 100 crystals, our DFT code's and VASP's mean charges of an element differed by 0.01 e in the median, and by about 0.3 e at most, in perchlorates, where our DFT code's match a calculation with all the electrons."}, "notes": ["Sites are numbered by element in the order of the structure's list, and are given only where an element's atoms differ by 0.05 e or more.", "A Bader charge is not an oxidation state: in a salt it's usually smaller, and in an alloy it also counts how the atoms share the space.", "Our own script averages the atoms' charges, and gives any maximum of the density on a bond between two like atoms of a non-metal or metalloid to those atoms.", "Electrons between the atoms, as in an electride, count as an atom's unless the density has a maximum there."], "values": {"mean_charges_e": {"Sc": 1.62, "Mg": 1.58, "Pd": -1.59}, "charges_of_unlike_sites_e": {"Pd1": -1.55, "Pd2": -1.6}, "mean_basin_volumes_Å3": {"Sc": 10.2, "Mg": 5.6, "Pd": 25.8}}, "structure": {"cell": {"a": 4.506, "b": 6.348, "c": 7.097, "beta": 107.76}, "sites": [["Sc", "1a", 0, 0, 0], ["Mg", "1b", 0, 0.5, 0], ["Mg", "2m", 0.331, 0, 0.6604], ["Mg", "2n", 0.3346, 0.5, 0.6682], ["Pd", "2j", 0.5, 0.2497, 0], ["Pd", "4o", 0.1651, 0.2528, 0.3316]], "relaxed_in": "r²SCAN", "starting_structure": "a calculated one from the Alexandria database"}, "ground_state": {"method": "r²SCAN", "program": "our DFT code", "energy_above_hull_meV_per_atom": 2, "magnetic_order": "none"}, "run_times": {"this_property": ["Our DFT code, r²SCAN single point with Bader charges (12 atoms, 468 k-points): 14 s on 16 vCPUs (AMD EPYC)."]}}